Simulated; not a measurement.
{"fragment": "cyclo[CCCH2CH2CHCHCH2CH2]", "formula": "C8H10", "face": "Ru(0001)", "about": "Part of a network of reactions for the thermal atomic layer deposition of Ru on itself. The slab was cut from the crystal at rev-vdW-DF2's lattice (a = 2.711, c = 4.276 Å), and is 6.4 Å thick, with its lowest 50% of atoms held. In rev-vdW-DF2's tests of this slab with Cl, CO and an adatom, a finer k-mesh than the energies' moved an energy of adsorption by up to 0.01 eV (0.5%), a wider cell (where the site was the same) by 0.01 eV (0.6%), and more held layers by 0.07 eV (3.3%), where the percentages are of those energies' mean size.", "method": "Plane-wave PAW DFT. rev-vdW-DF2 made the structures and vibrations, from starts that learned potentials proposed, and r²SCAN+rVV10, optB88-vdW and RPBE are single points on those structures. optB88-vdW is close kin to rev-vdW-DF2, so their agreement shows little, and RPBE has no dispersion, so it binds large fragments too weakly. A star marks what is adsorbed. Each fragment is alone in its cell on a clean face, where a film that grows is crowded and rough. Energies are electronic, with no zero-point energy unless they say so. The slab is Ru64, with its lowest 32 atoms held, in a cell of 1.02 nm² by 25 Å, with a dipole correction. Its k-mesh is 2×2 shifted for structures and 3×3 shifted for energies, which are extrapolated from a Gaussian smearing of 0.2 eV. Each energy had a search for lower electronic states. rev-vdW-DF2's also tested for a magnet, and the other methods have spin only where it found one. Free molecules and solids were relaxed in rev-vdW-DF2 too, in cells and meshes of their own, and each method has one cutoff for them and the slab. Atoms count as bonded within 1.22 times the sum of their covalent radii plus 0.1 Å, and hollows of different stacking aren't told apart. Wavenumbers are with the slab held still, so by the reduced mass the stretch of a bond to one of its atoms is too low, by up to about half where that atom is much the lighter.", "search": "The learned potential PET-MAD relaxed 112 starts, which were made by docking it at random sites. It then tried 96 changes to the lowest. Another learned potential relaxed 144 more starts. DFT relaxed 4 of the proposed structures.", "known_errors": ["Against 9 binding energies of H, O and small molecules on Ru, Rh and Ir, derived from measurements, the mean absolute error was 0.33 eV (29% of the mean size) in rev-vdW-DF2, 0.49 (43%) in r²SCAN+rVV10, 0.33 (29%) in optB88-vdW and 0.29 (25%) in RPBE. In rev-vdW-DF2, all of them were too strong. RPBE's error is mostly that of NH₃ and two alkanes, which it binds too weakly or not at all. In rev-vdW-DF2, 7 differences between them of over 0.2 eV (0.61 on average) were 25% off, and 100% had the right sign. So rev-vdW-DF2 missed our pass mark (0.2 eV and 25%, with differences under 50% off and 85% right in sign). Trends between faces are barely tested. No measured case had a halogen, a precursor or a large ligand, or was on Mo or a compound.", "A random 75 early fragments were searched again, about three times as hard and from another seed. In rev-vdW-DF2 that found a state over 0.1 eV lower (3% of a mean formation energy) in 6 of them, by at most 0.8 eV. The larger ones among them had had about 50 to 65 starts on PET-MAD, where later ones have 112."], "first_starts_that_became_something_else_on_PET-MAD": {"cyclo[CCCH2CH2CCHCH2CH2]* + H*": 4}, "formation_energy_eV": {"reaction": "8 CH4(g) → cyclo[CCCH2CH2CHCHCH2CH2]* + 11 H2(g)", "rev-vdW-DF2": 6.08, "r²SCAN+rVV10": 6.75, "optB88-vdW": 6.27, "RPBE": 9.24, "range": "3.16 eV, 45% of their mean size (0.67 eV without RPBE)", "signs": "agree"}, "in_rev-vdW-DF2": {"bonded": "C to 2 Ru (×4); H to 1 Ru (×2)", "bonds_to_the_slab_Å": {"C1–Ru(s)": [2.05, 2.22], "C2–Ru(s)": [2.02, 2.23], "C9–Ru(s)": [2.19, 2.48], "H10–Ru(s)": [2.0], "C11–Ru(s)": [2.18, 2.34], "H12–Ru(s)": [1.9]}, "own_bonds_Å": {"C1–C2": 1.4, "C2–C3": 1.51, "C3–C6": 1.55, "C6–C9": 1.53, "C9–H10": 1.14, "C9–C11": 1.45, "C11–H12": 1.17, "C11–C13": 1.53, "C1–C16": 1.52, "C13–C16": 1.54}, "bader_charge_e": -0.7, "bader_charges_e": {"C1": -0.28, "C2": -0.28, "C3": 0.04, "C6": 0.05, "C9": -0.16, "C11": -0.19, "C13": 0.04, "C16": 0.05}, "work_function_eV": {"clean": 5.3, "with_it": 4.1}, "d_band_centre_of_the_bonded_atoms_when_clean_eV": -1.46, "largest_move_of_a_slab_atom_Å": 0.36, "wavenumbers_cm-1": "96 112 142 151 189 237 253 307 319 364 435 465 521 554 654 684 763 796 818 853 863 944 968 987 994 1025 1058 1125 1138 1155 1164 1195 1203 1253 1256 1284 1290 1311 1343 1373 1411 1418 1424 1443 2241 2463 2792 2892 2904 2917 2928 2941 2977 2980", "poses_and_their_eV_above_it_on_the_structures_mesh": [["C to 2 Ru (×4); H to 1 Ru (×2)", 0.0], ["C to 3 Ru (×2); C to 1 Ru (×2); H to 1 Ru (×2); C to 2 Ru", 0.01], ["C to 3 Ru (×2); C to 1 Ru (×2); H to 1 Ru (×2); C to 2 Ru", 0.19]], "structure_Å": "C1 0.00 0.00 1.79; C2 -0.71 1.21 1.75; C3 -1.58 1.72 2.88; H4 -2.01 2.70 2.60; H5 -0.95 1.91 3.77; C6 -2.72 0.73 3.20; H7 -2.51 0.18 4.13; H8 -3.65 1.30 3.39; C9 -3.00 -0.29 2.10; H10 -4.13 -0.45 2.00; C11 -2.27 -1.54 1.98; H12 -3.01 -2.45 1.91; C13 -1.10 -1.97 2.85; H14 -0.65 -2.88 2.38; H15 -1.46 -2.32 3.84; C16 -0.01 -0.90 3.01; H17 -0.19 -0.29 3.91; H18 0.97 -1.39 3.14; Ru(s) -1.68 -0.23 0.35; Ru(s) 1.10 -0.24 0.07; Ru(s) -0.29 2.18 0.03; Ru(s) -4.37 -0.18 0.03; Ru(s) -2.99 -2.59 0.01"}, "run_times": ["a search for a fragment's poses with the learned potential PET-MAD (82 atoms): 673 s on 16 vCPUs (Intel Xeon).", "relaxations with a learned potential, and not DFT (82 atoms): 15 s on one shared H100.", "rev-vdW-DF2 relaxation of a slab, 5 runs (64 to 82 atoms): 29 to 344 s each on 16 vCPUs (AMD EPYC, Intel Xeon).", "rev-vdW-DF2 single point on a slab, with a search for lower electronic states, 4 runs (64 to 82 atoms): 18 to 506 s each on 16 vCPUs (AMD EPYC).", "r²SCAN+rVV10 single point on a slab, with a search for lower electronic states, 2 runs (64 to 82 atoms): 115 to 147 s each on 16 vCPUs (AMD EPYC).", "optB88-vdW single point on a slab, with a search for lower electronic states, 2 runs (64 to 82 atoms): 35 to 182 s each on 16 vCPUs (AMD EPYC, Intel Xeon).", "RPBE single point on a slab, with a search for lower electronic states, 2 runs (64 to 82 atoms): 31 to 102 s each on 16 vCPUs (AMD EPYC, Intel Xeon).", "rev-vdW-DF2 force constants of an adsorbate by finite differences in the DFT code, 3 runs (82 atoms): 455 to 1,756 s each on 16 vCPUs (AMD EPYC, Intel Xeon)."]}